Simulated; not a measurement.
{"formula": "Ba5SeS4", "space_group": "Immm", "property": "refractive index and optical absorption", "method": {"name": "r²SCAN+rVV10 by independent particles, moved to HSE06's gap, without excitons, local fields, phonons or spin–orbit coupling", "program": "dft", "known_error": "In our tests on 54 crystals with direct gaps over 1.2 eV, it missed the refractive index measured below the gap by 3% on average, while Abbe numbers were about a quarter too high, and absorption near the edge was often only half the measured."}, "notes": ["The onsets share the error of HSE06's gap. In our tests on 150 semiconductors to which it gave 1 to 4 eV, HSE06 missed the measured gap by 0.3 eV on average, and was up to about 1 eV too narrow in ionic ones.", "Coordinates of k are in the reciprocal axes of the conventional cell.", "The remaining notes are on the crystal's structure and ground state.", "The gap in r²SCAN+rVV10 is typically 20 to 30% too narrow, by our tests."], "caution": "Some of these results are doubtful; see the notes after them.", "values": {"refractive_index_at_long_wavelengths": 2.12, "electronic_permittivity": 4.5, "refractive_index_at_589_nm": 2.23, "birefringence_at_long_wavelengths": 0.001, "birefringence_at_589_nm": 0.001, "abbe_number": 13, "onset_of_direct_absorption_at_1_per_μm_eV": 3.12, "onset_above_band_gap_eV": 0.12, "onset_of_direct_absorption_at_10_per_μm_eV": 3.45, "direct_absorption_at_589_nm_per_μm": 0, "efficiency_of_an_ideal_solar_cell_0.5_μm_thick_by_direct_absorption_percent": 3.3}, "structure": {"cell": {"a": 4.548, "b": 6.44, "c": 22.755}, "sites": [["Ba", "2a", 0, 0, 0], ["Ba", "4i", 0, 0, 0.1993], ["Ba", "4i", 0, 0, 0.3964], ["Se", "2d", 0.5, 0, 0.5], ["S", "4j", 0.5, 0, 0.1005], ["S", "4j", 0.5, 0, 0.2984]], "relaxed_in": "r²SCAN+rVV10", "starting_structure": "a calculated one from the Alexandria database"}, "ground_state": {"method": "r²SCAN+rVV10", "program": "dft", "energy_above_hull_meV_per_atom": 4, "magnetic_order": "none"}, "notes_on_the_results": {"notes": ["Every transition is moved up by 0.58 eV, which makes the least direct gap 3.03 eV, as in HSE06. The band gap in HSE06 is 2.99 eV, and without phonons nothing is absorbed between the two.", "The transition across r²SCAN+rVV10's least direct gap, at the zone-boundary point k = (0, 0, 1), is forbidden or nearly so: its Kane energy 2|p|²/m is under 0.01 eV. The first transition at that point whose mean Kane energy is 1 eV or more lies 0.11 eV higher.", "The polarisations' onsets lie close together: their spread, from where one reaches 1 per μm to where all do, is 0.05 eV.", "Up to 10 eV, the mean ε₂, smoothed, has peaks of 7.0 at 6.9 eV and 7.4 at 7.7 eV.", "Sunlight (AM1.5G) offers 1.9 mA/cm² above the band gap of 2.99 eV, of which a film 500 nm thick on a mirror, with no reflection at its front, absorbs 1.3. With only the radiative loss of a perfect absorber with that gap, a film's efficiency would be 3.3%.", "Spin–orbit coupling, which is left out, narrows the band gap by 0.08 eV, and may move the onsets by as much."]}, "run_times": {"this_property": ["HSE06 single point with band energies (10 atoms, 25 k-points, bands at 3 k-points): 20 s on 16 vCPUs (AMD EPYC).", "r²SCAN+rVV10 single point with independent-particle optics, 2 runs (10 atoms, 64 k-points): 38 s (1 k-point for the optics, 46 empty bands) and 8.9 min (83 empty bands) on 4 vCPUs (AMD EPYC).", "Together these used 44 vCPU-minutes."]}}